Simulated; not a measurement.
{"formula": "EuZn", "space_group": "Pm-3m", "property": "magnetic moments under pressure", "method": {"name": "r²SCAN, from cells of slightly less and more volume with the shape and atoms relaxed, at 0 K", "program": "dft", "known_error": "In our tests of r²SCAN on three strongly magnetic metals, the net moment's fall with pressure was within 12% of the measured one in two of them, but three times too small in YFe₂, and in 29 crystals whose d ln m/d ln V was 1 or more, another meta-GGA found no magnetic order in half, and typically differed by a factor of two in the rest."}, "notes": ["The remaining notes are on the crystal's structure and ground state.", "r²SCAN puts Eu's filled 4f levels too high, which narrows the gap of a compound of divalent Eu or closes it, and its volume can be 5% too small.", "r²SCAN can choose the wrong magnetic order in a metal."], "caution": "The crystal's structure or ground state is in some doubt; see the notes after the results.", "structure": {"cell": {"a": 3.719}, "sites": [["Eu", "1a", 0, 0, 0], ["Zn", "1b", 0.5, 0.5, 0.5]], "relaxed_in": "r²SCAN", "starting_structure": "a measured one from the Crystallography Open Database"}, "values": {"log_moment_slope_with_log_volume": 0.05, "hydrostatic_bulk_modulus_GPa": 37.1}, "ground_state": {"method": "r²SCAN", "program": "dft", "energy_above_hull_meV_per_atom": 0, "magnetic_order": "antiferromagnetic"}, "notes_on_the_results": {"notes": ["With 2% less and more volume (steps of 0.02 in ln V), and the shape and atoms relaxed, in the same magnetic order, the pressure changes by +0.77 and −0.71 GPa, which is a bulk modulus of 37.1 GPa.", "The integral of the spin density's size, which is 3.69 μB per atom, changes by −0.11% when squeezed and by +0.10% when stretched, so d ln m/d ln V is 0.05.", "The remaining notes are on the crystal's structure and ground state.", "Its volume ends 7% smaller than in the measured structure from which it began, which is beyond the usual error.", "Learned potentials relaxed some other structures of this formula and put them higher, and DFT didn't calculate them, so one may still be lower.", "In its magnetic order, a distortion strains the crystal by up to 0.9%, which is averaged out in the structure that is given."]}, "run_times": {"this_property": ["r²SCAN relaxation in a fixed cell, 5 runs (4 atoms, 1,944 k-points, spin-polarised, 1 step): 10 to 15 s each on 16 vCPUs (AMD EPYC), summing to 62 s."]}}